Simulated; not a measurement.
{"compound": "Zn(hmds)2", "formula": "C12H36N2Si4Zn", "g_per_mol": 386.2, "ligands_with_charges_guessed_from_their_bond_lengths": {"hmds": "C[Si](C)(C)[N-][Si](C)(C)C, bound by 1 N"}, "crystal": "The start is a measured structure (Margraf et al., 2004, Zeitschrift fuer Anorganische und Allgemeine Chemie 630 217; COD 1541633). As it's used here, it's in P2_1/c and is made of molecules, with 4 C12H36N2Si4Zn in a primitive cell.", "method": "Plane-wave PAW DFT in VASP 6.6.1, at 520 eV, without spin–orbit coupling. rev-vdW-DF2 relaxed the crystal, with its cell and in its starting symmetry unless a mode at Γ proved clearly unstable, and the free molecule. r²SCAN-D4, r²SCAN+rVV10 and, in all but the dearest crystals, PBE0-D4 are single points on those structures. The compound is taken to stay this crystal and to evaporate whole: melting, other crystal forms, the loss of a ligand and decomposition weren't calculated, so a value doesn't show that it can be sublimed. Each molecule is in a cube that keeps it over 9 Å from its images, with a dipole correction. The crystal's k-mesh is 2×2×1 for its energies, in a primitive cell of 11.7×12.2×17.0 Å, and repeats over at least 10.5 Å for its relaxation. PBE0's exact exchange is cut off at 7 Å in both phases. No larger or smaller molecule was tried in the vapour. Every method shares rev-vdW-DF2's harmonic vibrations. The crystal has no thermal expansion or disorder, which overstates the entropy of sublimation and the pressure. The gas is ideal, with one conformer and any mirror image. Above its melting point the real pressure is the liquid's, which is lower. The vibrations come from finite differences, of 0.007 Å in the gas and 0.015 Å in the crystal, in a cell of 220 atoms at one k-point, with Phonopy and no dipole–dipole correction. Imaginary modes count as real, and none as under 8 cm⁻¹. By our own approximation, each group that can turn has a weak further spring, so that its entropy tends to a free rotor's and doesn't grow without limit.", "known_errors": ["In a check against measurements, rev-vdW-DF2 met our marks for enthalpies and temperatures, but missed our mark for changes between like compounds. They're mostly halides, carbonyls, cyclopentadienyls and β-diketonates, with no amide or alkoxide. Some vibrations, single points and gases' shapes were redone after its first scores.", "On 69 measured crystals the enthalpy's mean error was 13% in rev-vdW-DF2, 13% in r²SCAN-D4, 19% in r²SCAN+rVV10 and 11% in PBE0-D4, with biases of +8%, +3%, +17% and +3%. Part of that is the measurements', as two of one compound differ by 13% on average, in the 39 that have several. In rev-vdW-DF2 the change between 92 like pairs was off by 14 kJ/mol (81% of its mean size), with the right sign in 40 of the 53 changes of 10 kJ/mol or more.", "On 29, the kelvins at which a measured pressure is reached were off by 8%, 12%, 8% and 12%, in that order of methods, and the pressures by a mean 1.0, 1.6, 1.0 and 1.7 powers of ten. For the 16 metal-organics, hypothetical packings included, log10 of the calculated pressure over the measured one averaged +1.2, +1.9, +0.1 and +2.4, and 9 M(acac)3's entropies of sublimation were 12 to 20% too high, which r²SCAN+rVV10's high enthalpies offset.", "Hypothetical packings were off by 24% in 25 enthalpies and 15% in 6 temperatures, in rev-vdW-DF2. The worst temperature, ZrBr4's, was off by -44%.", "A second DFT program, our DFT code, repeated 44 early crystals' static energies on the same structures. It differed by a mean 1.5% in r²SCAN+rVV10, but was always lower in rev-vdW-DF2: by 4 to 7% for compounds with carbon, and by up to 18% for halides.", "In small crystals, 680 eV (six tested) or finer grids (five) moved the static energies by 0.6% at most. Another 3 Å on the least vacuum and the mesh's least repeat (eleven) moved them by up to 0.3%, or 2% in SbI3. A larger cell for the vibrations moved six crystals' entropies by up to 1.6%, and their lowest optical modes by up to 7%, but in 39 whose first cell had forces of over 0.04 eV/Å it moved the entropy by up to 6%, and in 17 of those a low mode by 10 to 58%. ", "For a random 30 early molecules of over 35 atoms, a longer search of the gas's shapes, from another seed, gained at most 0.6 kJ/mol (0.3% of the static energy). "], "spin": {"net_unpaired_electrons": "0", "about": "No other spin of the crystal's own molecule was calculated."}, "sublimation": [{"change": "Zn(hmds)2, crystal → Zn(hmds)2, gas", "static_energy_kJ_per_mol": {"rev-vdW-DF2": 116.8, "r²SCAN-D4": 103.0, "r²SCAN+rVV10": 114.6, "PBE0-D4": 103.5, "range": "13.8 kJ/mol, 13% of their mean size"}, "enthalpy_at_298_K_kJ_per_mol": {"rev-vdW-DF2": 112.4, "r²SCAN-D4": 98.7, "r²SCAN+rVV10": 110.3, "PBE0-D4": 99.1, "range": "13.7 kJ/mol, 13% of their mean size"}, "entropy_at_298_K_and_1_bar_J_per_mol_K": 262, "zero_point_change_kJ_per_mol": -3.5}], "vapour_pressure_over_the_crystal": {"°C": [25, 75, 125], "log10_Pa": {"r²SCAN-D4": [1.4, 5.7], "r²SCAN+rVV10": [-0.6, 2.1, 4.2], "PBE0-D4": [1.3, 3.8, 5.7]}, "K_at_which_it_is_133_Pa_(1_Torr)": {"rev-vdW-DF2": 354, "r²SCAN-D4": 311, "r²SCAN+rVV10": 348, "PBE0-D4": 312, "range": "43 K, 13% of their mean size"}}, "parts_of_the_first_static_energy_kJ_per_mol": {"parting_the_rigid_molecules_in_rev-vdW-DF2": 121.9, "their_relaxing_in_the_gas_in_rev-vdW-DF2": -5.2, "the_D4_term_of_r²SCAN-D4": 77.8, "the_D4_term_of_PBE0-D4": 125.1}, "in_rev-vdW-DF2": {"mean_bonds_Å": {"measured": {"Zn–N": 1.833}, "relaxed_crystal": {"Zn–N": 1.827}, "gas": {"Zn–N": 1.822}}, "crystal": {"density_g_per_cm3": 1.176, "short_contacts_between_molecules_Å": {"H···H": 2.17, "C···C": 3.48, "C···H": 2.92}, "lowest_optical_modes_at_Γ_cm-1": "19 24 28 29 29 31 32 35 38 38 39 40", "space_group": "P2_1/c", "hall_symbol": "-P 2ybc", "cell_Å_and_degrees": [12.174, 16.998, 11.741, 90.0, 116.137, 90.0], "fractional_sites": "Zn 0.5137 0.6338 0.7370; Si 0.2985 0.7195 0.7352; Si 0.2575 0.5652 0.5785; Si 0.7479 0.5614 0.9305; Si 0.7538 0.6998 0.7576; N 0.3474 0.6415 0.6724; N 0.6808 0.6305 0.8096; C 0.4062 0.8051 0.7626; C 0.2993 0.6918 0.8912; C 0.1386 0.7508 0.6244; C 0.1514 0.5995 0.4138; C 0.1622 0.5185 0.6506; C 0.3610 0.4879 0.5624; C 0.6247 0.5220 0.9708; C 0.8166 0.4773 0.8798; C 0.8729 0.6058 0.0771; C 0.8951 0.6573 0.7529; C 0.8007 0.7894 0.8632; C 0.6404 0.7312 0.5935; H 0.5030 0.7875 0.8154; H 0.3900 0.8516 0.8191; H 0.3937 0.8312 0.6716; H 0.2854 0.7436 0.9400; H 0.2262 0.6489 0.8769; H 0.3873 0.6646 0.9555; H 0.1096 0.7985 0.6688; H 0.0727 0.7022 0.6041; H 0.1323 0.7727 0.5333; H 0.2030 0.6244 0.3653; H 0.0972 0.5497 0.3560; H 0.0865 0.6447 0.4140; H 0.1029 0.4721 0.5878; H 0.1024 0.5617 0.6661; H 0.2206 0.4911 0.7428; H 0.4238 0.4618 0.6544; H 0.4166 0.5123 0.5176; H 0.3062 0.4394 0.5013; H 0.5498 0.4934 0.8889; H 0.5840 0.5690 0.0049; H 0.6618 0.4773 0.0463; H 0.8959 0.4965 0.8651; H 0.8481 0.4304 0.9523; H 0.7493 0.4513 0.7903; H 0.9151 0.5604 0.1508; H 0.9460 0.6309 0.0571; H 0.8389 0.6528 0.1179; H 0.9406 0.7024 0.7208; H 0.9621 0.6375 0.8477; H 0.8731 0.6067 0.6878; H 0.8526 0.8312 0.8337; H 0.7199 0.8207 0.8598; H 0.8588 0.7732 0.9628; H 0.6811 0.7700 0.5471; H 0.6026 0.6796 0.5317; H 0.5630 0.7635 0.5968"}, "gas": {"Zn(hmds)2": {"search": "The learned potential OrbMol-v2 relaxed 32 shaken starts, with any groups turned, and no other isomer tried. DFT relaxed the shape that it has in the crystal's start, and the potential's lowest. The first ended lower, by 0.7 kJ/mol.", "ligand_atoms_at_bonding_distance": "Zn has 2 N", "dipole_D": 0.02, "symmetry_within_0.3_Å": {"symmetry_number": 2, "is_chiral": true}, "lowest_modes_cm-1": "8 13 15 35 37 44 45 71 85 85 100 138", "structure_Å": "Zn 0.000 0.000 0.000; Si 2.664 -0.130 -1.418; Si 0.817 2.385 -1.663; Si -1.163 -0.344 2.766; Si -2.318 -1.912 0.315; N 1.228 0.796 -1.087; N -1.227 -0.795 1.086; C 2.318 -1.940 -1.009; C 4.111 0.446 -0.358; C 3.150 -0.005 -3.233; C 0.171 2.329 -3.431; C 2.304 3.539 -1.594; C -0.544 3.090 -0.561; C 0.522 0.431 3.116; C -2.490 0.924 3.187; C -1.378 -1.846 3.883; C -4.078 -1.690 0.946; C -1.787 -3.696 0.599; C -2.298 -1.582 -1.544; H 2.041 -2.084 0.050; H 3.213 -2.558 -1.191; H 1.504 -2.348 -1.631; H 5.010 -0.166 -0.539; H 4.371 1.496 -0.568; H 3.863 0.373 0.714; H 4.050 -0.609 -3.435; H 3.378 1.032 -3.529; H 2.343 -0.371 -3.887; H -0.710 1.670 -3.504; H -0.127 3.330 -3.783; H 0.932 1.941 -4.126; H 2.027 4.548 -1.944; H 3.130 3.186 -2.232; H 2.688 3.632 -0.566; H -0.209 3.187 0.485; H -1.454 2.464 -0.569; H -0.844 4.093 -0.906; H 0.700 1.335 2.508; H 1.344 -0.277 2.916; H 0.597 0.735 4.173; H -3.501 0.520 3.019; H -2.425 1.238 4.242; H -2.383 1.824 2.560; H -1.318 -1.550 4.943; H -2.353 -2.336 3.733; H -0.593 -2.596 3.696; H -4.761 -2.390 0.438; H -4.156 -1.883 2.028; H -4.442 -0.667 0.761; H -2.456 -4.401 0.078; H -0.763 -3.863 0.226; H -1.797 -3.953 1.670; H -2.975 -2.276 -2.068; H -2.630 -0.556 -1.778; H -1.294 -1.720 -1.982"}}}, "doubts": ["Some of these results are doubtful; see the notes after them."], "notes_on_the_results": {"doubts": ["Free Zn(hmds)2 has 2 modes under 15 cm⁻¹ in size. Unless it's only a group's turning, such a mode swings too far in the harmonic model, and each may overstate the pressure two to four times."]}, "run_times": ["r²SCAN single point on a molecule, to choose its spin, in VASP (55 atoms): 72 s on 16 vCPUs (AMD EPYC).", "rev-vdW-DF2 relaxation of a crystal and its cell in VASP (220 atoms): 589 s on 32 vCPUs (AMD EPYC).", "rev-vdW-DF2 force constants of a crystal by finite differences in VASP, 7 runs (220 atoms): 2,528 to 3,685 s each on 32 vCPUs (AMD EPYC, Intel Xeon).", "phonons and free energies from the force constants, in Phonopy (220 atoms): 8 s on 4 vCPUs (Intel Xeon).", "single points on a crystal, up to r²SCAN+rVV10, in VASP (220 atoms): 762 s on 32 vCPUs (AMD EPYC).", "single points on a crystal, up to PBE0, in VASP (220 atoms): 8,498 s on 32 vCPUs (AMD EPYC).", "rev-vdW-DF2 single point on a molecule in its crystal's shape, in VASP (55 atoms): 156 s on 16 vCPUs (Intel Xeon).", "a search of a molecule's shapes, with the learned potential OrbMol-v2 (55 atoms): 129 s on 8 vCPUs (AMD EPYC).", "rev-vdW-DF2 relaxation of a molecule in VASP, 2 runs (55 atoms): 675 to 873 s each on 16 vCPUs (AMD EPYC).", "rev-vdW-DF2 force constants of a molecule by finite differences in VASP, 5 runs (55 atoms): 2,044 to 2,898 s each on 16 vCPUs (AMD EPYC, Intel Xeon).", "single points on a molecule, up to r²SCAN+rVV10, in VASP (55 atoms): 497 s on 16 vCPUs (Intel Xeon).", "single points on a molecule, up to PBE0, in VASP (55 atoms): 497 s on 16 vCPUs (AMD EPYC)."]}